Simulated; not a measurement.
{"series": "Tl on Si in SiGe", "what_changes": "the dopant's concentration, and with it the shape of its ordered array", "about": "These values are gathered from the members' own records, and the series may have further members that aren't given here. A pair of members is compared in the methods that have both. The methods disagree on it if two put it in opposite orders, each by more than any stated margin, and it's otherwise too close to tell if one is within that margin. Signs are counted likewise. A percentage is null where the mean size is within the margin. Agreement between methods doesn't show that they're right.", "quantities": [{"quantity": "free electrons for each dopant, with holes negative", "methods_and_checks": ["Plane-wave PAW calculations in VASP 6.6.1 (our patched build) of ordered supercells with the undoped lattice, on r²SCAN's structures (with rVV10 in a layered host), with no spin–orbit coupling. Our own script unfolds their bands onto the host's."], "members": [{"member": "1.56% of the Si sites (3.7×10²⁰ cm⁻³)", "note": "In LAK it mixes so much with the band that its mass is rough.", "r²SCAN": -1.0, "TASK": -1.0, "LAK": -1.0}, {"member": "3.12% of the Si sites (7.3×10²⁰ cm⁻³)", "note": "In LAK it mixes so much with the band that its mass is rough.", "HSE06": -1.0, "r²SCAN": -1.0, "TASK": -1.0, "LAK": -1.0}, {"member": "6.25% of the Si sites (1.5×10²¹ cm⁻³)", "note": "In HSE06, r²SCAN, TASK and LAK it mixes so much with the band that its mass is rough.", "HSE06": -1.0, "r²SCAN": -1.0, "TASK": -1.0, "LAK": -1.0}], "agreement": {"margin": 0.15, "all methods": {"on_each_member's_sign": {"agree": 3, "disagree": 0}, "on_each_pair's_order": {"agree": 0, "disagree": 0, "too_close_to_tell": 3}}, "TASK against r²SCAN": {"on_each_member's_sign": {"agree": 3, "disagree": 0}, "on_each_pair's_order": {"agree": 0, "disagree": 0, "too_close_to_tell": 3}, "mean_difference": 0.0, "mean_absolute_difference_as_percent_of_the_mean_size": 0.0, "mean_absolute_difference_in_changes_between_members_as_percent_of_their_mean_size": null}, "LAK against r²SCAN": {"on_each_member's_sign": {"agree": 3, "disagree": 0}, "on_each_pair's_order": {"agree": 0, "disagree": 0, "too_close_to_tell": 3}, "mean_difference": 0.0, "mean_absolute_difference_as_percent_of_the_mean_size": 0.0, "mean_absolute_difference_in_changes_between_members_as_percent_of_their_mean_size": null}, "HSE06 against r²SCAN": {"on_each_member's_sign": {"agree": 2, "disagree": 0}, "on_each_pair's_order": {"agree": 0, "disagree": 0, "too_close_to_tell": 1}, "mean_difference": 0.0, "mean_absolute_difference_as_percent_of_the_mean_size": 0.0, "mean_absolute_difference_in_changes_between_members_as_percent_of_their_mean_size": null}}}, {"quantity": "the change in the gap between the host's band edges, at the undoped lattice, in eV", "methods_and_checks": ["Plane-wave PAW calculations in VASP 6.6.1 (our patched build) of ordered supercells with the undoped lattice, on r²SCAN's structures (with rVV10 in a layered host), with no spin–orbit coupling. Our own script unfolds their bands onto the host's. None of these functionals has the carriers' dynamical screening, which narrows a real doped crystal's gap, and only the hybrid has part of their exchange. The gap's narrowing by carriers missed our check: for Si in β-Ga₂O₃ and Zn in GaAs, HSE06 gave only about 12% of that inferred from measurements, and the meta-GGAs about 5%. For 11 isovalent dopants in tetrahedral hosts and In₂O₃, HSE06's change of gap, with the lattice free, always had the measured sign, and a median error of 0.02 eV, or 18% (15 to 34% in the meta-GGAs). It missed our check on the differences between one host's dopants. The array's shape matters. For 147 dopants in two shapes of cell, scaled to one concentration, r²SCAN's change of gap differed by a median of 0.012 eV (28% of it), and for one in ten by over 0.04 eV, or more than its own size. The edges are the host's own, at Γ and at 0.83 of the way from Γ to X, and each is the mean of any states that the dopant splits, at one k-point of the cell. Its own states, a split-off one or another valley may lie further into the gap."], "members": [{"member": "1.56% of the Si sites (3.7×10²⁰ cm⁻³)", "note": "In LAK it mixes so much with the band that its mass is rough.", "r²SCAN": -0.122, "TASK": -0.133, "LAK": -0.157}, {"member": "3.12% of the Si sites (7.3×10²⁰ cm⁻³)", "note": "In LAK it mixes so much with the band that its mass is rough.", "HSE06": -0.185, "r²SCAN": -0.154, "TASK": -0.17, "LAK": -0.195}, {"member": "6.25% of the Si sites (1.5×10²¹ cm⁻³)", "note": "In HSE06, r²SCAN, TASK and LAK it mixes so much with the band that its mass is rough.", "HSE06": -0.251, "r²SCAN": -0.215, "TASK": -0.244, "LAK": -0.272}], "agreement": {"margin": 0.01, "all methods": {"on_each_member's_sign": {"agree": 3, "disagree": 0}, "on_each_pair's_order": {"agree": 3, "disagree": 0}}, "TASK against r²SCAN": {"on_each_member's_sign": {"agree": 3, "disagree": 0}, "on_each_pair's_order": {"agree": 3, "disagree": 0}, "mean_difference": -0.0187, "mean_absolute_difference_as_percent_of_the_mean_size": 11.4, "mean_absolute_difference_in_changes_between_members_as_percent_of_their_mean_size": 19.4}, "LAK against r²SCAN": {"on_each_member's_sign": {"agree": 3, "disagree": 0}, "on_each_pair's_order": {"agree": 3, "disagree": 0}, "mean_difference": -0.0443, "mean_absolute_difference_as_percent_of_the_mean_size": 27.1, "mean_absolute_difference_in_changes_between_members_as_percent_of_their_mean_size": 23.7}, "HSE06 against r²SCAN": {"on_each_member's_sign": {"agree": 2, "disagree": 0}, "on_each_pair's_order": {"agree": 1, "disagree": 0}, "mean_difference": -0.0335, "mean_absolute_difference_as_percent_of_the_mean_size": 18.2, "mean_absolute_difference_in_changes_between_members_as_percent_of_their_mean_size": 8.2}}}, {"quantity": "the change in the gap once the lattice is free, in eV", "methods_and_checks": ["Plane-wave PAW calculations in VASP 6.6.1 (our patched build) of ordered supercells with the undoped lattice, on r²SCAN's structures (with rVV10 in a layered host), with no spin–orbit coupling. Our own script unfolds their bands onto the host's. None of these functionals has the carriers' dynamical screening, which narrows a real doped crystal's gap, and only the hybrid has part of their exchange. The gap's narrowing by carriers missed our check: for Si in β-Ga₂O₃ and Zn in GaAs, HSE06 gave only about 12% of that inferred from measurements, and the meta-GGAs about 5%. For 11 isovalent dopants in tetrahedral hosts and In₂O₃, HSE06's change of gap, with the lattice free, always had the measured sign, and a median error of 0.02 eV, or 18% (15 to 34% in the meta-GGAs). It missed our check on the differences between one host's dopants. The array's shape matters. For 147 dopants in two shapes of cell, scaled to one concentration, r²SCAN's change of gap differed by a median of 0.012 eV (28% of it), and for one in ten by over 0.04 eV, or more than its own size. The edges are the host's own, at Γ and at 0.83 of the way from Γ to X, and each is the mean of any states that the dopant splits, at one k-point of the cell. Its own states, a split-off one or another valley may lie further into the gap. To that is added the undoped host's change of gap, in r²SCAN, under the strain that would free the doped cell."], "members": [{"member": "1.56% of the Si sites (3.7×10²⁰ cm⁻³)", "note": "In LAK it mixes so much with the band that its mass is rough.", "r²SCAN": -0.114, "TASK": -0.125, "LAK": -0.149}, {"member": "3.12% of the Si sites (7.3×10²⁰ cm⁻³)", "note": "In LAK it mixes so much with the band that its mass is rough.", "HSE06": -0.17, "r²SCAN": -0.139, "TASK": -0.155, "LAK": -0.179}, {"member": "6.25% of the Si sites (1.5×10²¹ cm⁻³)", "note": "In HSE06, r²SCAN, TASK and LAK it mixes so much with the band that its mass is rough.", "HSE06": -0.221, "r²SCAN": -0.185, "TASK": -0.213, "LAK": -0.242}], "agreement": {"margin": 0.01, "all methods": {"on_each_member's_sign": {"agree": 3, "disagree": 0}, "on_each_pair's_order": {"agree": 3, "disagree": 0}}, "TASK against r²SCAN": {"on_each_member's_sign": {"agree": 3, "disagree": 0}, "on_each_pair's_order": {"agree": 3, "disagree": 0}, "mean_difference": -0.0183, "mean_absolute_difference_as_percent_of_the_mean_size": 12.6, "mean_absolute_difference_in_changes_between_members_as_percent_of_their_mean_size": 23.9}, "LAK against r²SCAN": {"on_each_member's_sign": {"agree": 3, "disagree": 0}, "on_each_pair's_order": {"agree": 3, "disagree": 0}, "mean_difference": -0.044, "mean_absolute_difference_as_percent_of_the_mean_size": 30.1, "mean_absolute_difference_in_changes_between_members_as_percent_of_their_mean_size": 31.0}, "HSE06 against r²SCAN": {"on_each_member's_sign": {"agree": 2, "disagree": 0}, "on_each_pair's_order": {"agree": 1, "disagree": 0}, "mean_difference": -0.0335, "mean_absolute_difference_as_percent_of_the_mean_size": 20.7, "mean_absolute_difference_in_changes_between_members_as_percent_of_their_mean_size": 10.9}}}, {"quantity": "the Fermi level's depth into the valence band, in eV", "methods_and_checks": ["Plane-wave PAW calculations in VASP 6.6.1 (our patched build) of ordered supercells with the undoped lattice, on r²SCAN's structures (with rVV10 in a layered host), with no spin–orbit coupling. Our own script unfolds their bands onto the host's. The rise of the absorption edge, or of the Fermi level over the valence edge, missed our check: for 10 donors in oxides and GaN, HSE06's was always above the measured one, by a median of 0.24 eV, or 82%, and the meta-GGAs' by 0.23 to 0.29 eV. It had the right order in 39 of the 41 pairs of one lab's samples that differ by over 0.05 eV. Between two shapes of cell, for 120 donors and acceptors in r²SCAN, the dopant's effect on the Fermi level differed by a median of 0.006 eV (2% of its depth), and for one in ten by over 0.04 eV (9%). Its effect on the mass differed by under 4% of the mass for nine in ten."], "members": [{"member": "1.56% of the Si sites (3.7×10²⁰ cm⁻³)", "note": "In LAK it mixes so much with the band that its mass is rough.", "r²SCAN": 0.178, "TASK": 0.195, "LAK": 0.167}, {"member": "3.12% of the Si sites (7.3×10²⁰ cm⁻³)", "note": "In LAK it mixes so much with the band that its mass is rough.", "HSE06": 0.262, "r²SCAN": 0.265, "TASK": 0.291, "LAK": 0.248}, {"member": "6.25% of the Si sites (1.5×10²¹ cm⁻³)", "note": "In HSE06, r²SCAN, TASK and LAK it mixes so much with the band that its mass is rough.", "HSE06": 0.391, "r²SCAN": 0.395, "TASK": 0.431, "LAK": 0.375}], "agreement": {"margin": 0.03, "all methods": {"on_each_member's_sign": {"agree": 3, "disagree": 0}, "on_each_pair's_order": {"agree": 3, "disagree": 0}}, "TASK against r²SCAN": {"on_each_member's_sign": {"agree": 3, "disagree": 0}, "on_each_pair's_order": {"agree": 3, "disagree": 0}, "mean_difference": 0.0263, "mean_absolute_difference_as_percent_of_the_mean_size": 9.4, "mean_absolute_difference_in_changes_between_members_as_percent_of_their_mean_size": 8.8}, "LAK against r²SCAN": {"on_each_member's_sign": {"agree": 3, "disagree": 0}, "on_each_pair's_order": {"agree": 3, "disagree": 0}, "mean_difference": -0.016, "mean_absolute_difference_as_percent_of_the_mean_size": 5.7, "mean_absolute_difference_in_changes_between_members_as_percent_of_their_mean_size": 4.1}, "HSE06 against r²SCAN": {"on_each_member's_sign": {"agree": 2, "disagree": 0}, "on_each_pair's_order": {"agree": 1, "disagree": 0}, "mean_difference": -0.0035, "mean_absolute_difference_as_percent_of_the_mean_size": 1.1, "mean_absolute_difference_in_changes_between_members_as_percent_of_their_mean_size": 0.8}}}, {"quantity": "the holes' optical mass, in free electron masses", "methods_and_checks": ["Plane-wave PAW calculations in VASP 6.6.1 (our patched build) of ordered supercells with the undoped lattice, on r²SCAN's structures (with rVV10 in a layered host), with no spin–orbit coupling. Our own script unfolds their bands onto the host's. The masses missed our check against measured plasma energies: for 10 pairs of host and dopant, HSE06's median error was 32%, and the meta-GGAs' 19 to 34%. In HSE06, Mo in In₂O₃ got no mass, and counts as a miss. P in Ge was within 1%, Sn in In₂O₃ about 10% too light, C in GaAs 45% too heavy, and Nb in SrTiO₃ 65% too light. Two labs' masses for Al in ZnO themselves differ by a factor of 1.8. Between two shapes of cell, for 120 donors and acceptors in r²SCAN, the dopant's effect on the Fermi level differed by a median of 0.006 eV (2% of its depth), and for one in ten by over 0.04 eV (9%). Its effect on the mass differed by under 4% of the mass for nine in ten."], "members": [{"member": "1.56% of the Si sites (3.7×10²⁰ cm⁻³)", "note": "In LAK it mixes so much with the band that its mass is rough.", "r²SCAN": 0.322, "TASK": 0.298, "LAK": 0.358}, {"member": "3.12% of the Si sites (7.3×10²⁰ cm⁻³)", "note": "In LAK it mixes so much with the band that its mass is rough.", "HSE06": 0.326, "r²SCAN": 0.323, "TASK": 0.301, "LAK": 0.344}, {"member": "6.25% of the Si sites (1.5×10²¹ cm⁻³)", "note": "In HSE06, r²SCAN, TASK and LAK it mixes so much with the band that its mass is rough.", "HSE06": 0.351, "r²SCAN": 0.354, "TASK": 0.329, "LAK": 0.373}], "agreement": {"margin": 0.03, "all methods": {"on_each_member's_sign": {"agree": 3, "disagree": 0}, "on_each_pair's_order": {"agree": 0, "disagree": 0, "too_close_to_tell": 3}}, "TASK against r²SCAN": {"on_each_member's_sign": {"agree": 3, "disagree": 0}, "on_each_pair's_order": {"agree": 1, "disagree": 0, "too_close_to_tell": 2}, "mean_difference": -0.0237, "mean_absolute_difference_as_percent_of_the_mean_size": 7.1, "mean_absolute_difference_in_changes_between_members_as_percent_of_their_mean_size": null}, "LAK against r²SCAN": {"on_each_member's_sign": {"agree": 3, "disagree": 0}, "on_each_pair's_order": {"agree": 0, "disagree": 0, "too_close_to_tell": 3}, "mean_difference": 0.0253, "mean_absolute_difference_as_percent_of_the_mean_size": 7.6, "mean_absolute_difference_in_changes_between_members_as_percent_of_their_mean_size": null}, "HSE06 against r²SCAN": {"on_each_member's_sign": {"agree": 2, "disagree": 0}, "on_each_pair's_order": {"agree": 0, "disagree": 0, "too_close_to_tell": 1}, "mean_difference": 0.0, "mean_absolute_difference_as_percent_of_the_mean_size": 0.9, "mean_absolute_difference_in_changes_between_members_as_percent_of_their_mean_size": 19.4}}}, {"quantity": "the holes' optical mass over that of the undoped host's rigid bands with as many, less one, in %", "methods_and_checks": ["Plane-wave PAW calculations in VASP 6.6.1 (our patched build) of ordered supercells with the undoped lattice, on r²SCAN's structures (with rVV10 in a layered host), with no spin–orbit coupling. Our own script unfolds their bands onto the host's. Between two shapes of cell, for 120 donors and acceptors in r²SCAN, the dopant's effect on the Fermi level differed by a median of 0.006 eV (2% of its depth), and for one in ten by over 0.04 eV (9%). Its effect on the mass differed by under 4% of the mass for nine in ten."], "members": [{"member": "1.56% of the Si sites (3.7×10²⁰ cm⁻³)", "note": "In LAK it mixes so much with the band that its mass is rough.", "r²SCAN": 11.0, "TASK": 12.0, "LAK": 17.0}, {"member": "3.12% of the Si sites (7.3×10²⁰ cm⁻³)", "note": "In LAK it mixes so much with the band that its mass is rough.", "HSE06": 2.0, "r²SCAN": 3.0, "TASK": 4.0, "LAK": 5.0}, {"member": "6.25% of the Si sites (1.5×10²¹ cm⁻³)", "note": "In HSE06, r²SCAN, TASK and LAK it mixes so much with the band that its mass is rough.", "HSE06": 2.0, "r²SCAN": 3.0, "TASK": 4.0, "LAK": 4.0}], "agreement": {"margin": 8.0, "all methods": {"on_each_member's_sign": {"agree": 1, "disagree": 0, "too_close_to_tell": 2}, "on_each_pair's_order": {"agree": 0, "disagree": 0, "too_close_to_tell": 3}}, "TASK against r²SCAN": {"on_each_member's_sign": {"agree": 1, "disagree": 0, "too_close_to_tell": 2}, "on_each_pair's_order": {"agree": 0, "disagree": 0, "too_close_to_tell": 3}, "mean_difference": 1.0, "mean_absolute_difference_as_percent_of_the_mean_size": null, "mean_absolute_difference_in_changes_between_members_as_percent_of_their_mean_size": null}, "LAK against r²SCAN": {"on_each_member's_sign": {"agree": 1, "disagree": 0, "too_close_to_tell": 2}, "on_each_pair's_order": {"agree": 0, "disagree": 0, "too_close_to_tell": 3}, "mean_difference": 3.0, "mean_absolute_difference_as_percent_of_the_mean_size": null, "mean_absolute_difference_in_changes_between_members_as_percent_of_their_mean_size": null}, "HSE06 against r²SCAN": {"on_each_member's_sign": {"agree": 0, "disagree": 0, "too_close_to_tell": 2}, "on_each_pair's_order": {"agree": 0, "disagree": 0, "too_close_to_tell": 1}, "mean_difference": -1.0, "mean_absolute_difference_as_percent_of_the_mean_size": null, "mean_absolute_difference_in_changes_between_members_as_percent_of_their_mean_size": null}}}, {"quantity": "the lattice's mean linear strain over the dopants' density, in Å³", "methods_and_checks": ["r²SCAN in VASP 6.6.1 (our patched build): the stress of an ordered supercell, relaxed at the undoped lattice, over the host's stiffness. Against measured lattices, for 17 dopants in Si, Ge, diamond, GaAs, GaSb and two oxides, the median error in the strain over the dopants' density was 0.25 Å³, or 9%, with every sign right, which passed our check. In those oxides, Nb's in SrTiO₃ was 1% too large, and Sn's in In₂O₃ 37% too small. It has no layered host."], "members": [{"member": "1.56% of the Si sites (3.7×10²⁰ cm⁻³)", "note": "In LAK it mixes so much with the band that its mass is rough.", "r²SCAN": 4.57}, {"member": "3.12% of the Si sites (7.3×10²⁰ cm⁻³)", "note": "In LAK it mixes so much with the band that its mass is rough.", "r²SCAN": 4.57}, {"member": "6.25% of the Si sites (1.5×10²¹ cm⁻³)", "note": "In HSE06, r²SCAN, TASK and LAK it mixes so much with the band that its mass is rough.", "r²SCAN": 4.46}]}]}